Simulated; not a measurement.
{"series": "Monolayers with Pt on the site of an anion beside a vacancy on the site of an anion in the same plane of atoms", "what_changes": "the host", "about": "These values are gathered from the members' own records, and the series may have further members that aren't given here. A pair of members is compared in the methods that have both. The methods disagree on it if two put it in opposite orders, each by more than any stated margin, and it's otherwise too close to tell if one is within that margin. Signs are counted likewise. A percentage is null where the mean size is within the margin. Agreement between methods doesn't show that they're right.", "quantities": [{"quantity": "the neutral defect's formation energy, with every element from its own phase, in eV", "methods_and_checks": ["Plane-wave DFT, of single defects or pairs in free-standing monolayers, in cells of 72 to 252 sites at Γ, with no spin–orbit coupling. Each charge's lowest shape and spin was searched for, and charged cells are corrected to a lone defect. HSE06, r²SCAN+rVV10 and rev-vdW-DF2 are relaxed on their own lattices. The screened hybrid, whose exact exchange follows the sheet's screening, is a single point on HSE06's structure. X_Y is X on a site of Y, v a vacancy, ad an adatom and i an interstitial. The levels missed their lab check, by about 15% of the gap against 12 that were measured on substrates, and ordered those no better than chance. HSE06's type of doping was right in 24 of 26 cases. No formation energy was checked against a measurement."], "members": [{"member": "Pt_Se–v_Se in PtSe₂", "note": "Its reservoir is a metal that HSE06 suits poorly. The defect overlaps its images, so this value depends on the cell's size. In r²SCAN+rVV10 it moves by +0.28 eV from Γ to the zone's boundary.", "HSE06": 3.98, "r²SCAN+rVV10": 4.23, "rev-vdW-DF2": 3.79}, {"member": "Pt_S–v_S in PtS₂", "note": "Its reservoir is a metal that HSE06 suits poorly. The defect overlaps its images, so this value depends on the cell's size. In r²SCAN+rVV10 it moves by +0.14 eV from Γ to the zone's boundary.", "HSE06": 3.88, "r²SCAN+rVV10": 4.24, "rev-vdW-DF2": 3.92}], "agreement": {"margin": 0.1, "all methods": {"on_each_member's_sign": {"agree": 2, "disagree": 0}, "on_each_pair's_order": {"agree": 0, "disagree": 0, "too_close_to_tell": 1}}, "r²SCAN+rVV10 against HSE06": {"on_each_member's_sign": {"agree": 2, "disagree": 0}, "on_each_pair's_order": {"agree": 0, "disagree": 0, "too_close_to_tell": 1}, "mean_difference": 0.305, "mean_absolute_difference_as_percent_of_the_mean_size": 7.8, "mean_absolute_difference_in_changes_between_members_as_percent_of_their_mean_size": 110.0}, "rev-vdW-DF2 against HSE06": {"on_each_member's_sign": {"agree": 2, "disagree": 0}, "on_each_pair's_order": {"agree": 0, "disagree": 0, "too_close_to_tell": 1}, "mean_difference": -0.075, "mean_absolute_difference_as_percent_of_the_mean_size": 2.9, "mean_absolute_difference_in_changes_between_members_as_percent_of_their_mean_size": 230.0}}}, {"quantity": "the (+1/0) level, in eV above the middle of each method's own gap", "methods_and_checks": ["Plane-wave DFT, of single defects or pairs in free-standing monolayers, in cells of 72 to 252 sites at Γ, with no spin–orbit coupling. Each charge's lowest shape and spin was searched for, and charged cells are corrected to a lone defect. HSE06, r²SCAN+rVV10 and rev-vdW-DF2 are relaxed on their own lattices. The screened hybrid, whose exact exchange follows the sheet's screening, is a single point on HSE06's structure. X_Y is X on a site of Y, v a vacancy, ad an adatom and i an interstitial. The levels missed their lab check, by about 15% of the gap against 12 that were measured on substrates, and ordered those no better than chance. HSE06's type of doping was right in 24 of 26 cases. No formation energy was checked against a measurement."], "members": [{"member": "Pt_Se–v_Se in PtSe₂", "note": "HSE06's gap is 1.98 eV.", "HSE06": -0.65, "screened hybrid": -0.65, "r²SCAN+rVV10": -0.71, "rev-vdW-DF2": -0.67}, {"member": "Pt_S–v_S in PtS₂", "note": "HSE06's gap is 2.69 eV.", "HSE06": -0.79, "screened hybrid": -0.83, "r²SCAN+rVV10": -0.86, "rev-vdW-DF2": -0.83}], "agreement": {"margin": 0.1, "all methods": {"on_each_member's_sign": {"agree": 2, "disagree": 0}, "on_each_pair's_order": {"agree": 1, "disagree": 0}}, "screened hybrid against HSE06": {"on_each_member's_sign": {"agree": 2, "disagree": 0}, "on_each_pair's_order": {"agree": 1, "disagree": 0}, "mean_difference": -0.02, "mean_absolute_difference_as_percent_of_the_mean_size": 2.8, "mean_absolute_difference_in_changes_between_members_as_percent_of_their_mean_size": 28.6}, "r²SCAN+rVV10 against HSE06": {"on_each_member's_sign": {"agree": 2, "disagree": 0}, "on_each_pair's_order": {"agree": 1, "disagree": 0}, "mean_difference": -0.065, "mean_absolute_difference_as_percent_of_the_mean_size": 9.0, "mean_absolute_difference_in_changes_between_members_as_percent_of_their_mean_size": 7.1}, "rev-vdW-DF2 against HSE06": {"on_each_member's_sign": {"agree": 2, "disagree": 0}, "on_each_pair's_order": {"agree": 1, "disagree": 0}, "mean_difference": -0.03, "mean_absolute_difference_as_percent_of_the_mean_size": 4.2, "mean_absolute_difference_in_changes_between_members_as_percent_of_their_mean_size": 14.3}}}, {"quantity": "the (0/-1) level, in eV above the middle of each method's own gap", "methods_and_checks": ["Plane-wave DFT, of single defects or pairs in free-standing monolayers, in cells of 72 to 252 sites at Γ, with no spin–orbit coupling. Each charge's lowest shape and spin was searched for, and charged cells are corrected to a lone defect. HSE06, r²SCAN+rVV10 and rev-vdW-DF2 are relaxed on their own lattices. The screened hybrid, whose exact exchange follows the sheet's screening, is a single point on HSE06's structure. X_Y is X on a site of Y, v a vacancy, ad an adatom and i an interstitial. The levels missed their lab check, by about 15% of the gap against 12 that were measured on substrates, and ordered those no better than chance. HSE06's type of doping was right in 24 of 26 cases. No formation energy was checked against a measurement."], "members": [{"member": "Pt_Se–v_Se in PtSe₂", "note": "HSE06's gap is 1.98 eV.", "HSE06": 0.57, "screened hybrid": 0.64, "r²SCAN+rVV10": 0.69, "rev-vdW-DF2": 0.73}, {"member": "Pt_S–v_S in PtS₂", "note": "HSE06's gap is 2.69 eV.", "HSE06": 0.79, "screened hybrid": 0.8, "r²SCAN+rVV10": 0.86, "rev-vdW-DF2": 0.89}], "agreement": {"margin": 0.1, "all methods": {"on_each_member's_sign": {"agree": 2, "disagree": 0}, "on_each_pair's_order": {"agree": 1, "disagree": 0}}, "screened hybrid against HSE06": {"on_each_member's_sign": {"agree": 2, "disagree": 0}, "on_each_pair's_order": {"agree": 1, "disagree": 0}, "mean_difference": 0.04, "mean_absolute_difference_as_percent_of_the_mean_size": 5.9, "mean_absolute_difference_in_changes_between_members_as_percent_of_their_mean_size": 27.3}, "r²SCAN+rVV10 against HSE06": {"on_each_member's_sign": {"agree": 2, "disagree": 0}, "on_each_pair's_order": {"agree": 1, "disagree": 0}, "mean_difference": 0.095, "mean_absolute_difference_as_percent_of_the_mean_size": 14.0, "mean_absolute_difference_in_changes_between_members_as_percent_of_their_mean_size": 22.7}, "rev-vdW-DF2 against HSE06": {"on_each_member's_sign": {"agree": 2, "disagree": 0}, "on_each_pair's_order": {"agree": 1, "disagree": 0}, "mean_difference": 0.13, "mean_absolute_difference_as_percent_of_the_mean_size": 19.1, "mean_absolute_difference_in_changes_between_members_as_percent_of_their_mean_size": 27.3}}}]}